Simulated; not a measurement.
{"formula": "Cd2SnSiAs4", "space_group": "I-4", "property": "dielectric response", "method": {"name": "r²SCAN perturbation theory for the field, and r²SCAN+rVV10 finite displacements for the vibrations, at 0 K", "program": "dft", "known_error": "In our tests against measurements, in r²SCAN, electronic permittivities of main-group and closed-shell compounds were typically 4% too high (65 crystals), and static ones under 20 were 4% off (85, mostly measured at room temperature)."}, "notes": ["In our tests on crystals that have gaps under 1.5 eV and no Pb or Bi, the electronic permittivity was up to 40% off.", "The indices and the reflectance, at normal incidence, hold well below the gap and above the vibrations, and the polarisability is by Clausius and Mossotti's relation. A single permittivity is a mean over directions, and the single index and the reflectance follow from the mean electronic permittivity. The principal indices are listed lowest first, and the birefringence is their spread.", "Tensors have x along a and y in the plane of a and b, and a Born tensor is that of the atom at its site's listed position, with a row for each direction of the field. An element's sites are numbered in the structure's order.", "The listed frequencies are harmonic, at Γ and transverse, with each degenerate set given once. Stability away from Γ wasn't calculated.", "The static permittivity is for a cell that keeps its shape, so it leaves out any part from a piezoelectric strain.", "The values leave out spin–orbit coupling."], "caution": "Some of these results are doubtful; see the notes after them.", "structure": {"cell": {"a": 5.999, "c": 11.454}, "sites": [["Cd", "2a", 0, 0, 0], ["Cd", "2c", 0, 0.5, 0.25], ["Sn", "2b", 0, 0, 0.5], ["Si", "2d", 0, 0.5, 0.75], ["As", "8g", 0.228, 0.2697, 0.6333]], "relaxed_in": "r²SCAN+rVV10", "starting_structure": "a calculated one, made by putting other elements into a structure from the Materials Project or the Crystallography Open Database and relaxing it with the learned potential PET-OMat"}, "values": {"static_permittivity": 15.3, "electronic_permittivity": 12.6, "ionic_permittivity": 2.64, "refractive_index": 3.55, "principal_refractive_indices": [3.536, 3.536, 3.582], "birefringence": 0.045, "reflectance_below_the_gap": 0.314, "electronic_polarisability_Å3_per_formula_unit": 39.1, "static_permittivity_tensor": [[15.3, 0, 0], [0, 15.3, 0], [0, 0, 15.1]], "electronic_permittivity_tensor": [[12.5, 0, 0], [0, 12.5, 0], [0, 0, 12.8]], "born_charges_e": [{"site": "Cd1", "mean": 2.21, "tensor": [[2.25, 0.01, 0], [-0.01, 2.25, 0], [0, 0, 2.12]]}, {"site": "Cd2", "mean": 2.18, "tensor": [[2.44, -0.12, 0], [0.12, 2.44, 0], [0, 0, 1.67]]}, {"site": "Sn", "mean": 2.49, "tensor": [[2.39, -0.15, 0], [0.15, 2.39, 0], [0, 0, 2.68]]}, {"site": "Si", "mean": 2.0, "tensor": [[2.01, 0.55, 0], [-0.55, 2.01, 0], [0, 0, 1.96]]}, {"site": "As", "mean": -2.22, "tensor": [[-2.25, 0.15, 0.33], [0.29, -2.3, -0.22], [0.36, -0.05, -2.11]]}], "infrared_active_frequencies_cm-1": [45, 66, 75, 90, 159, 189, 195, 199, 226, 234, 371, 377], "permittivity_that_each_adds": [0.04, 0.0, 0.06, 0.19, 0.78, 0.44, 0.17, 0.1, 0.37, 0.02, 0.14, 0.33], "other_optical_frequencies_cm-1": [181, 186, 213], "highest_polar_longitudinal_frequency_cm-1": 385}, "ground_state": {"method": "r²SCAN+rVV10", "program": "dft", "energy_above_hull_meV_per_atom": 2, "magnetic_order": "none"}, "notes_on_the_results": {"notes": ["The least direct gap is only 0.58 eV in r²SCAN, whose gaps are usually too narrow, so the electronic permittivity and the figures that follow from it may be too large. In our tests r²SCAN's ε∞ was 7% above measurement in GaAs, but 29% in Cu₂O, whose band edge has d states.", "Of the 2.64 that the ions add to the mean permittivity, 0.78 comes from the vibration at 159 cm⁻¹ (kinetic energy 46% Cd, 36% As and 10% Sn), 0.44 from that at 189 cm⁻¹ (42% As, 28% Cd and 25% Sn) and 0.37 from that at 226 cm⁻¹ (64% As and 34% Sn). The lowest vibration that adds 0.1 or more is at 90 cm⁻¹ (35% As, 31% Sn and 28% Cd), and adds 0.19. The polar vibrations' mean frequency, weighted by what each adds and taken over inverse squares, is 165 cm⁻¹. That leaves out those under 75 cm⁻¹, which together add only 0.04.", "The lowest optical vibration's kinetic energy is 60% Cd and 32% As, and the highest one's 81% Si and 19% As.", "The remaining notes are on the crystal's structure and ground state.", "At its size, the gap in r²SCAN+rVV10 is typically 20 to 40% too narrow, by our tests, and can be under half the real one."]}, "run_times": {"this_property": ["r²SCAN+rVV10 finite-difference Γ-point phonons with their ground state (8 atoms, 200 k-points): 3.3 min on 16 vCPUs (AMD EPYC).", "r²SCAN DFPT permittivity and Born charges with their ground state (8 atoms, 200 k-points, 5,280-point non-uniform k-mesh for the field's response in a reduced basis): 23 min on 32 vCPUs (AMD EPYC).", "Together these used 13 vCPU-hours."]}}